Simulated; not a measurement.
{"formula": "TbCoSi", "space_group": "P4/nmm", "property": "magnetic ground state among collinear orders", "method": {"name": "r²SCAN", "program": "our DFT code", "known_error": "On metals of V to Ni other than oxides and halides in our tests, it told rightly whether a magnet has a net moment or is an antiferromagnet in 82 of 96, made strong magnets' net moments 14% too large on average, and gave moments to 13 of 22 that have no magnetic order. Its competing phases and elements may have used one too. Put on one zero, their energies agreed within 0.13 meV per atom in nine of ten, but about one magnetic run in fifty ended in another state."}, "notes": ["The moments are spins alone, and a site's is that within a sphere whose radius is about 0.4 of its atom's shortest bond.", "Tb is calculated as trivalent, with its 4f electrons held in the core, so their moment and levels are left out. Its PAW file is pslibrary's, regenerated with an added f projector that was set by agreement with VASP.", "r²SCAN can give a metal moments that are too large, or that the real one lacks, and can choose the wrong order."], "caution": "Some of these results are doubtful; see the notes after them.", "values": {"magnetic_order_without_4f_moments": "antiferromagnetic", "kind_of_order_is_decided_in_this_method": true, "net_moment_without_4f_moments_μB_per_formula_unit": 0.0, "site_moments_without_4f_moments_μB": {"Co": [0.91, -0.91]}, "list_of_orders": [{"order": "the ground state's order (spins opposed in half of the Co–Co pairs at 2.84 Å, all at 4.01 Å and none at 6.53 Å)", "energy_meV_per_magnetic_atom": -4.7}, {"order": "parallel spins (0.6 μB on Co)", "energy_meV_per_magnetic_atom": 0}, {"order": "spins opposed in none of the Co–Co pairs at 2.84 Å, none at 4.01 Å and all at 6.53 Å (0.6 μB on Co)", "energy_meV_per_magnetic_atom": 1.3}, {"order": "spins opposed in half of the Co–Co pairs at 2.84 Å, all at 4.01 Å and all at 6.53 Å", "energy_meV_per_magnetic_atom": 1.8}, {"order": "spins opposed in all of the Co–Co pairs at 2.84 Å, none at 4.01 Å and none at 6.53 Å", "energy_meV_per_magnetic_atom": 62}]}, "structure": {"origin_choice": 2, "cell": {"a": 4.017, "c": 6.541}, "sites": [["Tb", "2c", 0.25, 0.25, 0.3133], ["Co", "2a", 0.75, 0.25, 0], ["Si", "2c", 0.25, 0.25, 0.8154]], "relaxed_in": "r²SCAN", "starting_structure": "a calculated one from the Materials Project"}, "measured": ["The measured magnetic order of its Tb atoms is antiferromagnetic, in ferromagnetic layers stacked + + − − along c, at 2 K, by neutron diffraction, on a powder (Welter et al., Journal of Alloys and Compounds, 1994). The calculation holds the 4f electrons of Tb in the core, and so leaves out their moments.", "The measured ordered moment of its Tb atoms is 8.1 μB, at 2 K, by neutron diffraction, on a powder (Welter et al., Journal of Alloys and Compounds, 1994). The calculation holds the 4f electrons of Tb in the core, and so leaves out their moments.", "A real order can be non-collinear, or repeat over a longer distance than any of the few arrangements that are calculated.", "An ordered moment that is measured by neutrons includes the orbital part, and in an antiferromagnet is lowered by zero-point fluctuations of the spins, while a calculated one is the spin within a sphere."], "ground_state": {"method": "r²SCAN", "program": "our DFT code", "energy_above_hull_meV_per_atom": 0}, "notes_on_the_results": {"notes": ["By their coarse meshes of k-points, the list's energies can be several meV off.", "Learned potentials relaxed some other structures of this formula and put them higher, and DFT didn't calculate them, so one may still be lower.", "Spins are opposed in half of the Co–Co pairs at 2.84 Å and in all at 4.02 Å. The spins form alternating (110) layers, 2.8 Å apart.", "This is the lowest state found from ten collinear starts. The list's distances and energies, per Co, are from rougher runs with fewer k-points, on the structure relaxed from parallel spins. With the two compared states relaxed and with the full k-points, this state lies 15.5 meV per Co below parallel spins. The list leaves out further states, from +10.7 up.", "In its magnetic order, a distortion strains the crystal by up to 1.0%, which is averaged out in the structure that is given."]}}